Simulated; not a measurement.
{"formula": "YMg2GaGe2", "space_group": "Pmc2_1", "property": "relaxed structure and formation energy", "method": {"name": "r²SCAN", "program": "dft", "known_error": "On alloys and other crystals with few anions or none in our tests, it missed measured formation enthalpies by 0.05 eV per atom and volumes by 1.5% on average. Its competing phases and elements may have used any of our builds. Put on one zero, their energies agreed within 0.13 meV per atom in nine of ten, but about one magnetic run in fifty ended in another state."}, "notes": ["A learned potential took the relaxation's first steps, and DFT finished it. No distortion of lower symmetry was looked for, except any that an order of spins or orbitals brings, so the crystal may be unstable against one.", "The hull is built from a list of measured and predicted phases of these elements, in the same method. Most of those were relaxed by a learned potential and then loosely by DFT, which in a few left the potential's cell as it was.", "In our tests the cohesive energies of 22 transition metals missed by 0.4 eV per atom on average, and a compound carries its elements' errors in proportion.", "The states at the Fermi level are averaged over about 0.1 eV.", "A label such as Mg1 counts that element's sites, in the structure's order.", "Our list of phases has no other structure of this formula, so none was compared."], "values": {"formation_energy_eV_per_atom": -0.414, "energy_above_hull_meV_per_atom": 130, "cohesive_energy_eV_per_atom": 3.44, "band_gap_eV": 0.0, "states_at_fermi_level_per_eV_per_atom": 0.39, "unenhanced_sommerfeld_coefficient_mJ_per_K2_per_mol_of_atoms": 0.91, "density_g_per_cm3": 4.8, "volume_Å3_per_atom": 20.33, "magnetic_order": "none", "dimensions_of_bonding": 3, "is_polar": true, "nearest_neighbours_Å": {"Ga–Ge": 2.68, "Mg–Ge": 2.71, "Y–Ge": 2.93}, "neighbours": {"Y": "5 Ge (1 at 2.93, 2 at 2.96 and 2 at 3.05 Å), 4 Ga (2 at 3.10 and 2 at 3.38 Å) and 2 Mg at 3.48 and 3.51 Å", "Mg1": "4 Ge (1 at 2.71, 2 at 2.72 and 1 at 2.74 Å), 2 Ga at 3.01 Å, 4 Mg (2 at 3.17 and 2 at 3.25 Å) and 2 Y at 3.48 and 3.51 Å", "Mg2": "5 Ge (2 at 2.89 and 3 at 3.00 Å), 4 Mg (2 at 3.17 and 2 at 3.25 Å) and 2 Ga at 3.38 and 3.45 Å", "Ga": "4 Ge (1 at 2.68, 2 at 2.74 and 1 at 2.86 Å), 4 Mg (2 at 3.01, 1 at 3.38 and 1 at 3.45 Å) and 4 Y (2 at 3.10 and 2 at 3.38 Å)", "Ge1": "6 Mg at 2.71 to 3.00 Å, 2 Ga at 2.74 Å and 1 Y at 2.93 Å", "Ge2": "2 Ga at 2.68 and 2.86 Å, 3 Mg (2 at 2.72 and 1 at 3.00 Å) and 4 Y (2 at 2.96 and 2 at 3.05 Å)"}, "shortest_distances_of_other_pairs_Å": {"Y–Y": 3.71}, "lowest_mixture_of_other_formulas": [{"formula": "Mg2Ge", "space_group": "Fm-3m", "share_of_atoms": 0.5, "formation_energy_eV_per_atom": -0.351, "structure_is_from": "the Materials Project"}, {"formula": "Y2Ga3Ge", "space_group": "Pmm2", "share_of_atoms": 0.25, "formation_energy_eV_per_atom": -0.758, "structure_is_from": "Alexandria"}, {"formula": "Y4Ga2Ge5", "space_group": "P2/m", "share_of_atoms": 0.229, "formation_energy_eV_per_atom": -0.778, "structure_is_from": "Alexandria"}, {"formula": "Ge", "share_of_atoms": 0.021}], "energy_above_that_mixture_meV_per_atom": 130}, "structure": {"cell": {"a": 4.109, "b": 8.667, "c": 6.85}, "sites": [["Y", "2a", 0, 0.082, 0], ["Mg", "2a", 0, 0.3168, 0.4119], ["Mg", "2b", 0.5, 0.4296, 0.0896], ["Ga", "2b", 0.5, 0.1887, 0.6894], ["Ge", "2a", 0, 0.3798, 0.799], ["Ge", "2b", 0.5, 0.1285, 0.3052]], "relaxed_in": "r²SCAN", "before_relaxation": {"source": "a calculated one from the Alexandria database", "space_group": "Pmc2_1", "cell": {"a": 4.146, "b": 8.739, "c": 6.876}, "sites": [["Y", "2a", 0, 0.0838, 0], ["Mg", "2a", 0, 0.3129, 0.4143], ["Mg", "2b", 0.5, 0.4276, 0.0935], ["Ga", "2b", 0.5, 0.1884, 0.6915], ["Ge", "2a", 0, 0.3838, 0.8033], ["Ge", "2b", 0.5, 0.1234, 0.3053]]}}, "notes_on_the_results": {"notes": ["The formation energy is relative to hcp Y (ferromagnetic in r²SCAN, unlike the real metal; the moments lower that metal by about 40 meV per Y atom), hcp Mg, α-Ga and diamond Ge.", "No lower state came from starting with parallel or opposed spins."]}, "run_times": {"relaxation_and_ground_state": ["The learned potential PET-MAD, first guess at the structure, which DFT may not use (12 atoms): 12 s on 4 vCPUs (AMD EPYC).", "r²SCAN single point, 7 runs (12 atoms): from 15 s (144 k-points, light settings) to 43 s (360 k-points) on 4 vCPUs, summing to 3.0 min.", "r²SCAN single point, 5 runs (spin-polarised, light settings): from 16 s (12 atoms, 144 k-points) to 23 s (24 atoms, 80 k-points) on 16 vCPUs (AMD EPYC), summing to 93 s.", "r²SCAN relaxation (12 atoms, 168 k-points, 6 steps): 17 s on 16 vCPUs (AMD EPYC).", "r²SCAN single point with band energies (12 atoms, 200 k-points, bands at 186 k-points): 14 s on 16 vCPUs (AMD EPYC).", "Together these used 46 vCPU-minutes."]}}